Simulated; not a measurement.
{"formula": "RbAlSiO4", "space_group": "Pna2_1", "property": "point defect", "of": {"defect": "B on Si's site"}, "method": {"name": "HSE06 supercell at one k-point, with the atoms held where r²SCAN left them after a search in PBEsol, and corrected for its size", "program": "VASP 6.6.1, with our DFT code for the band gap and the permittivities, and pydefect 0.10.1 for the correction", "known_error": "Only two deep acceptors' levels were checked, which were 0.06 and 0.13 eV deeper than measured; it binds localised holes less deeply than our study in r²SCAN, by up to 2 eV in the widest gaps."}, "notes": ["Charges from +1 to −1 were calculated, in a supercell of 56 atoms whose images lie 10.2 Å apart. There, at one mean-value k-point, away from Γ, VASP relaxed nine defect structures with PBEsol, and then, with r²SCAN, the best at each charge that the defect held. A relaxation stops, often at its first step in the second functional, once it is predicted to gain under 4 meV more in the first or 8 meV in the second, and that gain is counted. One that runs out of steps may have up to 50 meV left. The size correction (after Kumagai and Oba) uses a static permittivity of 6.5 to 7.7 by axis.", "Each charge's spin was chosen at a k-point that splits degenerate levels, and in PBEsol unless another came close there, so a higher one may be the true one. Only the nearest neighbours are listed, so longer bonds may be left out.", "The remaining notes are on the crystal's structure and ground state.", "The gap in r²SCAN is typically 20 to 30% too narrow, by our tests."], "caution": "Some of these results are doubtful; see the notes after them.", "structure": {"cell": {"a": 8.756, "b": 9.209, "c": 5.324}, "sites": [["Rb", "4a", 0.0011, 0.2065, 0], ["Al", "4a", 0.1875, 0.5832, 0.0196], ["Si", "4a", 0.1934, 0.416, 0.52], ["O", "4a", 0.0097, 0.415, 0.5184], ["O", "4a", 0.2423, 0.9595, 0.743], ["O", "4a", 0.2429, 0.0337, 0.2237], ["O", "4a", 0.2476, 0.7564, 0.1024]], "relaxed_in": "r²SCAN", "starting_structure": "a calculated one from the Materials Project"}, "values": {"host_band_gap_eV": 6.25, "stable_charges": [1, 0, -1], "further_charges_may_be_stable": true, "transition_levels": [{"charges": "+1/0", "above_valence_band_eV": 0.17, "below_conduction_band_eV": 6.08}, {"charges": "0/-1", "above_valence_band_eV": 1.86, "below_conduction_band_eV": 4.39}]}, "ground_state": {"method": "r²SCAN", "program": "our DFT code", "energy_above_hull_meV_per_atom": 0, "magnetic_order": "none"}, "notes_on_the_results": {"notes": ["VASP then ran HSE06 on three of the defect's structures and on the perfect cell, with the atoms held. Those are the states that were stable in r²SCAN or might become so, and the hybrid hasn't tested any other charge. The valence-band top is the perfect cell's highest level, moved by r²SCAN's step from its k-point to the true top, and the gap of 6.3 eV is HSE06's by our DFT code.", "As the Fermi level rises through the gap, the defect's charge goes from +1 to 0, then −1. (+1/0) lies 0.17 eV above the valence-band top and 6.08 eV below the conduction-band bottom. (0/−1) lies 1.86 eV above the valence-band top and 4.39 eV below the conduction-band bottom.", "Counting from the valence-band top, the study from r²SCAN's energies, in the same gap, has (0/−1) at 2.80 eV. That study's energy at a charge of 0 isn't plain r²SCAN's, whose self-interaction tends to spread a carrier. The trapped hole's energy is taken from its orbital, as calculated in the same structure without that carrier.", "At a charge of −1, it has 4 O at 1.47 to 1.50 Å, where Si had 4 O at 1.62 Å. At a charge of 0, with one unpaired electron and 88% of the atoms' spin on two O, it has 4 O at 1.45 to 1.50 Å, where Si had 4 O at 1.62 Å. At a charge of +1, with two unpaired electrons and 84% of the atoms' spin on four O, it has 4 O at 1.46 Å, where Si had 4 O at 1.62 Å.", "At a charge of +1, HSE06 leaves a force of 1.1 eV/Å, net of any in the perfect cell, on an atom, so that state might gain up to some tenths of an eV by relaxing. With self-interaction taken out, the study in r²SCAN traps a hole 2.80 eV from the valence-band top, at a charge of 0. Methods can differ by half an eV or more on such a carrier, even on one structure.", "No starting structure put a second hole into the first one's distortion, so a state with two may lie lower than any here, which would deepen its level or add one.", "In the study in r²SCAN, the last hole at a charge of +1 is bound hardly more deeply, if at all, than one that traps itself in the perfect crystal, which gains 1.07 eV with its self-interaction avoided. So it may belong or pass to the host, and that charge may not be stable. HSE06 often makes so wide a gap too narrow, by a few tenths of an eV or, in the widest, by over 2 eV, so levels may lie further from one edge or both than is given, and one just inside the true gap may be missed."]}, "run_times": {"this_property": ["Our DFT code, r²SCAN single point (28 atoms, 24 k-points): 16 s on 4 vCPUs (AMD EPYC).", "Our DFT code, HSE06 single point with band energies (28 atoms, 18 k-points, bands at 1 k-point): 2.0 min on 16 vCPUs (AMD EPYC).", "Our DFT code, r²SCAN single point with band energies (28 atoms, 54 k-points, bands at 4 k-points): 26 s on 4 vCPUs (AMD EPYC).", "Our DFT code, r²SCAN DFPT Γ-point phonons, permittivity and Born charges with their ground state (28 atoms, 24 k-points, further k-points of its own for the field's response): 70 s on 16 vCPUs (AMD EPYC).", "pydefect, finite-size charge corrections, 18 runs: 2 to 3 s each on 4 vCPUs, summing to 37 s.", "Its runs, timed or not, include those on the perfect crystal, and the semilocal search for the defect's structures."]}}